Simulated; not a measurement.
{"property": "adsorption energy", "adsorbate": "NH2", "adsorbate_name": "amino radical", "adsorbate_formula": "H2N", "surface": "bare Al(111)", "series": ["Adsorption of NHx on bare Al(111), changing the number of H", "Adsorption of the radicals CH3, NH2, OH and F on bare Al(111), changing the element", "Adsorption of NH2 on the close-packed faces of bare metals, changing the metal"], "definition": "The energy of the slab with one adsorbate, less those of the relaxed clean slab and the free adsorbate, so that a negative one means binding. It has no zero-point, thermal or spin–orbit term.", "method": "Plane-wave PAW DFT, with a dipole correction and Gaussian smearing of 0.2 eV, extrapolated to none. r²SCAN+rVV10 relaxed the slabs at a cutoff of 570 eV with a shifted 2×2 mesh, and their energies are single points with a Γ-centred 3×3 mesh. rev-vdW-DF2, vdW-DF2 and RPBE each relaxed the lowest structure and its references again, with no search of its own (so a looser form may be lower in it) and with the slab scaled to its own lattice, at 510 eV (570 for vdW-DF2). The free adsorbate is in a box, at Γ with 0.01 eV of smearing. The DFT code's cutoffs are the middle of a smooth edge, and its single points have its search for lower electronic states. The slab's runs have no spin, and that with the adsorbate was tested for a magnetic state.", "slab": "The slab was cut from the bulk crystal, with 4 atomic layers. The lowest 2 are held at the bulk's places. Its cell has 64 Al, and one adsorbate on one side, which is 0.91 per nm².", "search": "The learned potential PET-MAD with D3 and another learned potential proposed poses from 208 starts and 24 further moves. DFT took a few steps in 6 trials, and went on to relax 3. The search was for the whole molecule, and didn't look for its reactions, whose products may lie much lower. Starts were put in contact, so a barrier may lie between the gas and a structure here.", "known_errors": "Against 21 measured energies of atoms, CH₃, CO and NO on late transition metals, most at a higher coverage than ours, r²SCAN+rVV10 failed our check. It missed them by 0.55 eV on average (23% of their mean), always binding too strongly, and changes between like cases by 0.14 eV (38%). The other methods' errors in the energies were 20% in rev-vdW-DF2, 8% in vdW-DF2 and 8% in RPBE. For CO and NO alone r²SCAN+rVV10's error was 51%, and it put CO on another site on 4 of 5 metals where it is measured on top. Against the RPA on its own structures, on Cu, Ru, Mo and TiN, r²SCAN+rVV10 bound molecules more strongly by 0.42 eV on average (44%, in 38 cases), and atoms and radicals by 0.45 eV (12%, in 17). rev-vdW-DF2 did so by 21% and 13%. In 70 random cases, two searches that were at least as thorough as this one differed by over 0.05 eV in five (by up to 1.2 eV, or about 50%), and in a sixth only one of them found a minimum with the molecule whole. So a lower structure is missed in a few per cent or more. In 25 cases, 1.3 to 2 times the area moved the energy by 0.02 eV on average (1%), and 0.19 at most. On ten metallic faces two more held layers moved CO's and O's energies by 0.06 eV on average (2%), and by 0.13 at most.", "adsorption_energy_eV": {"r²SCAN+rVV10": -3.11, "rev-vdW-DF2": -3.24, "vdW-DF2": -2.84, "RPBE": -2.72}, "agreement": "The 4 functionals agree on the sign. They span 0.52 eV, or 17% of r²SCAN+rVV10's value.", "in_r²SCAN+rVV10": {"geometry": {"about": "A bond here is a distance within 0.4 Å of the sum of two covalent radii, or 0.3 Å with H.", "binding": "Its N is bonded to 2 Al of the surface.", "bonds_to_the_surface": {"adsorbate N (which had bonds to 2 H) to surface Al": {"ang": [2.0, 2.0], "bond_index_ICOBI": [0.51, 0.51]}}, "height_of_its_lowest_N_over_the_outermost_Al_ang": 1.61, "its_most_changed_bonds_free_and_adsorbed_ang": {"N–H": [[1.026, 1.019], [1.026, 1.019]]}, "angles_free_and_adsorbed_deg": {"at its bonded N": [[102.8], [107.1]]}, "largest_move_in_the_slab_but_for_H_ang": {"Al": 0.24}, "shortest_distance_to_its_periodic_images_ang": 9.89}, "parts_of_the_energy_eV": {"straining_the_slab": 0.25, "straining_the_adsorbate": 0.02, "joining_the_two_in_those_shapes": -3.38}, "rVV10's_term_within_the_whole_eV": -0.11, "bader_charges_e": {"warning": "Some basins in these runs were ill defined or lay off the nuclei, so these charges are less sure than usual.", "net_on_the_adsorbate's_atoms": -0.93, "at_its_closest_bonds_before_and_after": {"adsorbate N (which had bonds to 2 H)": [-0.67, -1.69], "surface Al": [0.01, 0.65]}}, "dipole_of_the_free_adsorbate_debye": 1.77, "work_function_clean_and_covered_eV": [4.17, 3.74], "moments_muB": {"free_adsorbate": 1.0, "clean_slab": 0.0, "slab_with_the_adsorbate": 0.0, "of_which_on_the_adsorbate_by_hirshfeld": 0.0}, "vibrations": {"about": "Harmonic and unscaled. The slab is fixed but for atoms bonded to the adsorbate (unless 6.5 or more times as heavy as their partner), so some modes are partly the slab's. The zero-point change is with all of it fixed. The adsorbed list has only modes with over 12% of their kinetic energy on the adsorbate. Modes against the surface are rough, and those under 100 cm⁻¹ aren't listed.", "free_per_cm": [3455, 3361, 1531], "adsorbed_per_cm": [3488, 3398, 1541, 783, 734, 601, 522, 382, 253, 210, 136, 133], "change_of_zero_point_energy_on_adsorption_eV": 0.19}, "other_relaxed_structures": [{"binding": "Its N is bonded to 1 Al of the surface.", "closest_bonds": ["adsorbate N (which had bonds to 2 H) to surface Al, 1.81 Å"], "energy_from_the_same_zero_eV": -2.69}], "structure": {"about": "In Å, from the slab's nearest atom, with z along the outward normal.", "cell_ang": [[11.281, 0.0, 0.0], [-5.641, 9.77, 0.0], [0.0, 0.0, 24.0]], "adsorbate": ["N -1.39 -0.07 1.44", "H -1.39 0.72 2.07", "H -1.39 -0.91 2.01"], "nearest_atoms_of_the_slab": ["Al 0.00 0.00 0.00", "Al -2.80 0.00 0.01", "Al -1.40 -2.62 -0.35", "Al -1.40 2.57 -0.30", "Al 1.39 -2.44 -0.18", "Al -4.19 -2.44 -0.18", "Al -1.40 0.76 -2.39", "Al 1.39 2.42 -0.20", "Al -4.19 2.42 -0.16", "Al -2.80 -1.62 -2.51"]}}, "as_the_other_functionals_relaxed_it": {"rev-vdW-DF2": {"lattice_longer_by_percent": 1.3, "bond_from_its_N_to_Al_ang": 2.01}, "vdW-DF2": {"lattice_longer_by_percent": 2.6, "bond_from_its_N_to_Al_ang": 2.03}, "RPBE": {"lattice_longer_by_percent": 1.9, "bond_from_its_N_to_Al_ang": 2.04}}, "orbital_levels_from_the_vacuum_eV": {"about": "An empty level within 1.2 eV of the vacuum is left out.", "r²SCAN+rVV10": {"free_adsorbate": {"highest_filled": -7.51, "lowest_empty": -3.56}}}, "runs_below": "They are those on the slab with its adsorbate, and any that ran out of memory. The references' had like inputs, and are left out with their warnings. The first steps were stopped after six on purpose, which the DFT code can call a failure.", "run_times": ["relaxations with a learned potential, and not DFT (67 atoms): 9 s on one shared H100.", "search for poses with the learned potential PET-MAD-S 1.6.0 and D3 (67 atoms): 314 s on 16 vCPUs (Intel Xeon).", "r²SCAN+rVV10 first steps from several poses in the DFT code, 2 runs (67 atoms): 145 to 200 s each on 8 vCPUs (AMD EPYC).", "r²SCAN+rVV10 relaxation (67 atoms): 47 s on 8 vCPUs (AMD EPYC).", "r²SCAN+rVV10 forces at displaced structures, for vibrations, in the DFT code (67 atoms): 486 s on 8 vCPUs (AMD EPYC).", "r²SCAN+rVV10 single point, 2 runs (67 atoms): 54 to 262 s each on 8 vCPUs (AMD EPYC).", "rev-vdW-DF2 relaxation (67 atoms): 46 s on 8 vCPUs (AMD EPYC).", "rev-vdW-DF2 single point (67 atoms): 40 s on 8 vCPUs (AMD EPYC).", "vdW-DF2 relaxation (67 atoms): 76 s on 8 vCPUs (AMD EPYC).", "vdW-DF2 single point (67 atoms): 70 s on 8 vCPUs (Intel Xeon).", "RPBE relaxation (67 atoms): 33 s on 8 vCPUs (AMD EPYC).", "RPBE single point (67 atoms): 20 s on 8 vCPUs (AMD EPYC)."]}